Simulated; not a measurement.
{"property": "capture of carriers at a defect's level", "host": "α-quartz SiO₂", "formula": "SiO2", "space_group": "P3_221", "defect": "F on a site of O next to S on a site of O", "symbol": "F_O–S_O", "level": "(+1/0)", "method": "Every value is calculated by DFT, and not measured, in our plane-wave PAW DFT code. Each is under its method's name: the screened hybrid HSE06; DD-r²SCAN, which is r²SCAN with a share of 1/ε∞ = 0.417 of unscreened exact exchange; the middle-range hybrid HISS; or plain r²SCAN, whose gap is too narrow. The cell has 144 sites, on r²SCAN's lattice, with one mean-value k-point and smooth cutoffs centred on 510 eV (HSE06 and HISS) and 570 eV (DD-r²SCAN and r²SCAN). Each charge's start came from a search of many sites, shapes and spins in r²SCAN and HSE06, on an earlier build. HSE06 relaxed those starts. To find two states that a downhill path joins, one charge's structure is then given the other charge and relaxed. Each method relaxed both states at those spins, and followed each along the line through the minima, with closed shells kept unpolarised. Lower electronic states were searched for at both minima's structures, and not at the other points. The points take a looser SCF tolerance than the default, which moved a test's energy by under 0.2 meV. Where the carrier leaves its orbital on the defect, the difference of the two curves is extended as a straight line. Levels have Kumagai and Oba's correction (Phys. Rev. B 89, 195205), and count from that method's own band edges. The ions beyond the cell are added, as a second vibration that a point charge displaces, to the relaxation energies, Huang–Rhys factors, light, barriers and cross-sections. Cross-sections follow Alkauskas, Yan and Van de Walle (Phys. Rev. B 90, 075202), on each method's anharmonic curves. All take HSE06's electron–phonon coupling with the bands within 26 meV of the edge, uncorrected for the cell's charge, and a point charge's Sommerfeld factor at HSE06's harmonic mean mass. That analysis is by our own code. There is no spin–orbit coupling, dispersion term, vibrational entropy or narrowing of the gap by vibrations.", "lab_check": {"result": "This kind missed most of the marks that were set before it was compared with measurements. Only its levels passed. The figures are HSE06's, mostly for Si, Ge and GaN, and no gate oxide or silicon nitride was checked.", "levels": "Passed in HSE06 and DD-r²SCAN, and missed in the other two. 55 of 57 were found, and missed by 0.13 eV on average (10% of the gap), and by up to 0.67. DD-r²SCAN's missed by 0.13, HISS's by 0.18 and r²SCAN's by 0.28. Differences within a host missed by 0.14 eV, which is 90% of their mean size, though those over 0.2 eV had the right sign in 93% of pairs. The only three in oxides (Ga₂O₃ and ZnO) were all about 0.4 eV too shallow (34 to 71% of their depth). HSE06's gaps of GaN and AlN are 8% too narrow, and the other hybrids' 5 to 16% too wide. Oxides' gaps may be further off.", "relaxation_energies": "Missed. 20 were too large by 0.17 eV on average (53% of the measured mean), as an offset and not a factor, and the other hybrids' were larger still. In GaN about 0.07 eV of that comes from how the measured ones are defined. Changes within a host were good to 28%, and those over 0.1 eV had the right sign in 96% of pairs. Ten phonon energies were 37% too low, largely as they leave out the ions beyond the cell.", "light": "Missed. All 16 energies were too low, by 0.45 eV on average (17%; DD-r²SCAN's missed by 12% and HISS's by 11%) and by up to 1.3 in ZnO, though changes over 0.2 eV within a host all had the right sign. Ten widths in GaN were within 11% on average, but their order was unreliable.", "cross_sections": "Missed badly. 30 of 44 got a value. The 16 that release under three times their relaxation energy were off by a median factor of 10, and by up to 10⁵. The other 14 were off by a median factor of about 6,000, and by up to 10¹⁰ or more, nearly all too low, as were all 7 at attractive centres.", "barriers": "Missed. The cross-sections' own had a value for only 11, which missed by 0.02 eV on average, or as much as their size. Of the 16 classical barriers on the curves, 8 were under 0.1 eV, and the rest were 0.12 to 2.3 eV. So a high barrier or a small cross-section here doesn't show that the real capture is slow."}, "known_error": "A random sample, of 69 levels of 25 defects, was repeated in HSE06 in a cell about twice as large, at one k-point. In gaps over 2 eV the levels moved by 0.3% of the gap on average, the relaxation energies by 1.5% of their mean and the barriers by 5% of theirs. In narrower gaps those were 1.3%, 7% and 27%, the last mostly in a few cases. Cross-sections typically moved under twofold, but at worst by over 10⁵ (in Ge). By the later, fuller set of those repeats, about one in nine distances between the minima, and one in seven Huang–Rhys factors, moved by 10% or more. Searching 26 crossings in all coordinates changed their barriers by about 20% of their mean, and lowered 5 by over 0.1 eV. In a small cell, VASP's HSE06 repeated 172 sums of the two relaxation energies to 0.3% of their mean in the wider gaps, and to 0.5% in the narrower. In one more it ended in another electronic state, and was 55% higher. A barrier that rests on an extended curve is rough. Searching 61 defects again, with three times the random moves, found a lower state at 7 of their 183 stable charges (4%).", "definitions": "Q is the mass-weighted distance along the straight line from the higher charge's minimum (x = 0) to the lower's (x = 1). A charge's relaxation energy is its energy at the other's structure above its own minimum. Its phonon energy is from the cell's curvature along Q about that minimum, and its Huang–Rhys factor counts the phonons in its relaxation. A barrier on the curves is the least classical energy at which the two states meet, with the carrier at its band's edge. Tunnelling or a crossing off the line can make a real activation energy far lower, and a repulsive centre's field adds to it. Marcus's is (released − λ)²/4λ, for the mean relaxation energy λ, where the two are within twofold. A capture is inverted if it releases more than the final charge's relaxation energy. Light's energies are vertical ones, between the level and that band's edge. They're given where they lie in the gap and both charges keep the carrier on the defect, and don't show that it glows. A width is at half height, for a Gaussian. It takes one vibration along the line for all those in the cell, and so is narrower than they would give wherever soft and stiff ones both take part. A cross-section is for direct capture by many phonons alone, into one final structure, and is the coefficient over √(3kT/m), with the density-of-states mass. It leaves out capture through excited or hydrogen-like states, other vibrations, Auger capture and light, so a real one can be far larger. The carrier is taken to be in its band, though many oxides trap holes by themselves. A host's atom between the sites, with an empty site beside it, has sometimes just swung aside by about 1 Å, with its bonds whole. A small v is a vacancy.", "notes_with_values_in_HSE06_unless_they_name_another_method": ["Some of these results are doubtful; see the notes after them."], "band_gap_eV": {"HSE06": 7.82, "DD-r²SCAN": 10.58, "HISS": 8.97, "r²SCAN": 6.61}, "level_above_valence_band_eV": {"HSE06": 5.08, "DD-r²SCAN": 6.75, "HISS": 5.86, "r²SCAN": 4.13}, "distance_between_the_minima_u½Å": {"HSE06": 6.14, "DD-r²SCAN": 6.28, "HISS": 6.27, "r²SCAN": 6.11}, "longest_move_of_an_atom_Å": {"HSE06": 0.81, "DD-r²SCAN": 0.82, "HISS": 0.81, "r²SCAN": 0.81}, "part_of_each_relaxation_energy_from_ions_beyond_the_cell_eV": 0.33, "states": [{"charge": 1, "net_spin_μB": 0, "structure_in_HSE06": "One F lies 0.38 Å from a 2-fold site of O, with 2 Si at 1.71 to 1.80 Å. One S lies 0.62 Å from a 2-fold site of O, with 2 Si at 2.03 to 2.11 Å. Those two atoms are 2.85 Å apart.", "relaxation_energy_eV": {"HSE06": 2.37, "DD-r²SCAN": 2.62, "HISS": 2.58, "r²SCAN": 2.27}, "phonon_energy_meV": {"HSE06": 42, "DD-r²SCAN": 45, "HISS": 43, "r²SCAN": 42}, "Huang_Rhys_factor": {"HSE06": 51.0, "DD-r²SCAN": 54.0, "HISS": 54.0, "r²SCAN": 49.0}}, {"charge": 0, "net_spin_μB": 1, "structure_in_HSE06": "One F lies 0.42 Å from a 2-fold site of O, with 1 Si at 1.57 Å. One S lies 0.56 Å from a 2-fold site of O, with 2 Si at 2.07 to 2.12 Å. Those two atoms are 2.79 Å apart.", "relaxation_is_a_rough_one_from_an_extended_curve_in": "HSE06, DD-r²SCAN, HISS and r²SCAN", "relaxation_energy_eV": {"HSE06": 3.4, "DD-r²SCAN": 3.59, "HISS": 3.44, "r²SCAN": 3.18}, "phonon_energy_meV": {"HSE06": 36, "DD-r²SCAN": 37, "HISS": 36, "r²SCAN": 36}, "Huang_Rhys_factor": {"HSE06": 87.0, "DD-r²SCAN": 92.0, "HISS": 88.0, "r²SCAN": 81.0}}], "electron_capture": {"reaction": "F_O–S_O(+1) + e⁻ → F_O–S_O(0)", "centre": "attractive", "energy_released_eV": {"HSE06": 2.74, "DD-r²SCAN": 3.83, "HISS": 3.12, "r²SCAN": 2.47}, "barrier_rests_on_an_extended_curve_in": "HSE06, DD-r²SCAN, HISS and r²SCAN", "barrier_on_the_curves_eV": {"HSE06": 0.07, "DD-r²SCAN": 0.01, "HISS": 0.02}, "Marcus's_barrier_eV": {"HSE06": 0.0, "DD-r²SCAN": 0.04, "HISS": 0.0, "r²SCAN": 0.01}, "absorbed_light_that_frees_the_carrier_eV": {"HSE06": 5.11, "DD-r²SCAN": 6.45, "HISS": 5.69, "r²SCAN": 4.74}, "doubts_on_the_cross_section": "A value over 8.7e-14 cm² passes what s-wave scattering allows at 300 K, so it only shows that the capture is very fast.", "direct_multiphonon_cross_section_at_300_K_cm²": {"HSE06": 1.7e-13, "DD-r²SCAN": 1.1e-12, "HISS": 1e-12, "r²SCAN": 8.6e-14}, "its_range_among_the_hybrids_in_decades": 0.8, "in_HSE06": {"coupling_eV_per_u½Å": 0.035, "coupling_taken_at": "F_O–S_O(0)", "Sommerfeld_factor_at_300_K": 25.0, "coefficient_at_300_K_cm³_per_s": 2.9e-06, "cross_section_cm²": {"150 K": 1.9e-13, "450 K": 1.7e-13}, "its_activation_energy_near_300_K_eV": 0.0}}, "hole_capture": {"reaction": "F_O–S_O(0) + h⁺ → F_O–S_O(+1)", "centre": "neutral", "energy_released_eV": {"HSE06": 5.08, "DD-r²SCAN": 6.75, "HISS": 5.86, "r²SCAN": 4.13}, "barrier_on_the_curves_eV": {"DD-r²SCAN": "over 2.5", "HISS": "over 2.5"}, "Marcus's_barrier_eV": {"HSE06": 0.42, "DD-r²SCAN": 1.07, "HISS": 0.67, "r²SCAN": 0.18}, "emitted_light_eV": {"HSE06": 2.71, "DD-r²SCAN": 4.13, "HISS": 3.28, "r²SCAN": 1.86}, "its_width_at_0_K_eV": {"HSE06": 0.61, "DD-r²SCAN": 0.64, "HISS": 0.63, "r²SCAN": 0.6}, "direct_multiphonon_cross_section_at_300_K_cm²": {"HSE06": "under 1e-24", "DD-r²SCAN": "under 1e-24", "HISS": "under 1e-24", "r²SCAN": 6.5e-22}, "in_HSE06": {"coupling_eV_per_u½Å": 0.03, "coupling_taken_at": "F_O–S_O(0)", "Sommerfeld_factor_at_300_K": 1.0}}, "agreement_between_methods": {"the_level_lies": {"in the gap's upper half": "HSE06, DD-r²SCAN, HISS and r²SCAN"}, "the_lower_barrier_on_the_curves_is": {"the electron's": "HSE06, DD-r²SCAN, HISS and r²SCAN"}, "the_electron's_capture_is": {"not inverted": "HSE06, HISS and r²SCAN", "inverted": "DD-r²SCAN"}, "the_hole's_capture_is": {"inverted": "HSE06, DD-r²SCAN, HISS and r²SCAN"}, "range_of_λ_among_the_hybrids_as_percent_of_its_mean": 7}, "atoms_in_HSE06": {"orbital_that_takes_the_carrier": "By Löwdin's projections at x = 0.43 and one k-point, which can make like atoms differ, it has 60% on Si2 (mostly p), 13% on S1 (mostly p), 7% on O1 (mostly p) and 6% on O2 (mostly p), and 2% on the half of the atoms that is furthest from the defect.", "bonds_and_near_distances_that_change_most_Å_from_+1_to_0": ["Si2–F1 1.800 → 2.887", "Si1–F1 1.710 → 1.570", "Si2–S1 2.032 → 2.116", "Si2–O2 1.582 → 1.636", "O1–Si2 1.571 → 1.617", "Si3–S1 2.107 → 2.071"], "columns": "atom | place at x = 0, in Å from the defect's middle | move to x = 1, in Å | moments at x = 0 and 1, in μB | Bader charges likewise", "nearest_atoms": ["F1 | -0.39 0.51 -1.27 | 0.27 -0.09 -0.22 | 0.00 0.00 | -0.91 -0.88", "S1 | 0.39 -0.51 1.27 | -0.10 0.00 -0.17 | 0.00 0.14 | -1.40 -1.38", "Si1 | 0.37 1.94 -1.83 | 0.06 -0.09 -0.04 | 0.00 0.00 | 3.35 3.36", "Si2 | -1.26 -0.22 0.12 | -0.52 -0.33 0.54 | 0.00 0.55 | 3.19 2.40", "Si3 | 0.50 -2.50 1.95 | -0.02 0.10 -0.02 | 0.00 0.02 | 3.25 3.24", "O1 | -2.05 -1.37 -0.61 | -0.12 0.14 -0.15 | 0.00 0.07 | -1.66 -1.68", "O2 | -2.11 1.00 0.66 | -0.05 0.04 0.01 | 0.00 0.07 | -1.66 -1.67", "O3 | -3.03 -2.04 2.51 | -0.12 -0.18 0.20 | 0.00 0.06 | -1.68 -1.69"]}, "curves_in_HSE06": {"columns": "x | Q in u½Å | the cell's energy in eV above its own minimum, of F_O–S_O(+1) | of F_O–S_O(0). Brackets mark a point that the curve leaves out, as one charge's electrons are changing their state there or before it, and a dash one that wasn't obtained.", "points": ["-0.32 | -1.97 | 1.459 | (3.883)", "-0.23 | -1.43 | 0.628 | (3.095)", "-0.18 | -1.09 | 0.319 | (2.805)", "0.00 | 0.00 | 0.000 | (2.488)", "0.14 | 0.88 | 0.107 | (2.344)", "0.29 | 1.75 | 0.325 | 1.950", "0.43 | 2.63 | 0.571 | 1.435", "0.57 | 3.51 | 0.830 | 0.908", "0.71 | 4.39 | 1.130 | 0.444", "0.86 | 5.26 | 1.517 | 0.120", "1.00 | 6.14 | 2.038 | 0.000", "1.16 | 7.11 | 2.804 | 0.157", "1.31 | 8.03 | 3.725 | 0.600", "1.47 | 9.03 | 4.917 | 1.385", "1.65 | 10.14 | 6.432 | 2.565"]}, "host_crystal": {"primitive_cell_Å": ["4.9192 0.0000 0.0000", "-2.4596 4.2602 0.0000", "0.0000 0.0000 5.4160"], "supercell_matrix": [[-2, 1, 0], [-2, -3, 0], [2, 1, 2]], "nearest_image_Å": 13, "means_over_directions_in_r²SCAN": {"optical_permittivity": 2.4, "static_permittivity": 4.5, "mean_longitudinal_optical_phonon_meV": 124}, "masses_of_one_band_and_valley_in_HSE06": {"electron": {"density_of_states": 0.49, "harmonic_mean": 0.49}, "hole": {"density_of_states": 4.2, "harmonic_mean": 3.0}}}, "notes_on_the_results": {"notes_with_values_in_HSE06_unless_they_name_another_method": ["This F_O–S_O(+1) lies 0.47 eV above the lowest that was found at that charge, which is no longer the defect as it's named. The level between the two charges' lowest states is at 5.55 eV from the valence band's edge.", "F_O–S_O(0) is never the lowest charge if another defect of the same atoms counts at +1 (a negative U), by at least 0.35 eV: +1 and -1 are equal at 5.20 eV from the valence band's edge.", "In HSE06, DD-r²SCAN, HISS and r²SCAN an atom moves by over 0.6 Å, so one straight vibration describes the change only roughly.", "In DD-r²SCAN and HISS the bound on the hole's barrier holds only on this straight line. Two parabolas with the mean relaxation energy would cross at under half that height, so a bent path may be far lower.", "A level that involves a strongly relaxed state can depend on the cell. "]}, "run_times": ["HSE06 relaxation and search for lower electronic states in our DFT code, 4 runs (144 atoms): 23 to 31 s each on one H100.", "HSE06 in our DFT code: both charges' relaxations, the points of both curves, and the searches for lower electronic states (144 atoms): 164 s on one H100.", "HSE06 relaxation of the perfect supercell, and band edges in the primitive cell, in our DFT code (144 atoms): 15 s on one H200.", "HSE06 electron–phonon couplings with the band edges in our DFT code (144 atoms): 77 s on one H100.", "DD-r²SCAN in our DFT code: both charges' relaxations, the points of both curves, and the searches for lower electronic states (144 atoms): 282 s on one H100.", "DD-r²SCAN relaxation of the perfect supercell, and band edges in the primitive cell, in our DFT code (144 atoms): 16 s on one H200.", "HISS in our DFT code: both charges' relaxations, the points of both curves, and the searches for lower electronic states (144 atoms): 197 s on one H100.", "HISS relaxation of the perfect supercell, and band edges in the primitive cell, in our DFT code (144 atoms): 24 s on one H200.", "r²SCAN in our DFT code: both charges' relaxations, the points of both curves, and the searches for lower electronic states (144 atoms): 733 s on 32 vCPUs (AMD EPYC 9755).", "r²SCAN relaxation of the perfect supercell, and band edges in the primitive cell, in our DFT code (144 atoms): 10 s on 32 vCPUs (AMD EPYC)."]}